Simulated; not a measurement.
{"film": "amorphous Ga–Zn oxide (Ga:Zn = 1:2)", "defect": "one added H", "method": "Plane-wave PAW DFT in VASP 6.6.1, with the potentials In_d, Ga_d_GW, Zn, O and H, at 450 eV, in a periodic amorphous cell of about 72 metal atoms, made self-consistent at the one k-point (¼, ¼, ¼). Each run begins with a rough one in PBEsol, which in a charged cell gives a BRMIX warning, as it starts from neutral atoms. Every run is a single point at a structure that r²SCAN relaxed in our DFT code, in a cell that a learned potential had quenched. A defect's structure is a minimum from a search about one site. It needn't be the lowest there, nor its charge the stable one. The cell has one defect for about 100 O, and a uniform background cancels any charge. Its O are matched to the perfect film's by the least movement, which also names any vacant site, and a distance from the defect is from the nearest of that site and its H. r²SCAN and LAK are meta-GGAs, and HSE06 is a screened hybrid. A quadrupole coupling, as NMR sees it, is C_Q = eQV_zz/h, where V_zz is the largest principal value in size of the electric field gradient at the nucleus, with the atoms at rest and no spin. η is that tensor's asymmetry, from 0 to 1, and near 1 the sign of C_Q means little. Q is 2.85783 for ²H, −25.58 for ¹⁷O, 772 for ¹¹⁵In, 107 for ⁷¹Ga and 122 for ⁶⁷Zn, in mb (Pyykkö, Mol. Phys. 116, 1328, 2018), the last good to 8%. The cores are frozen, so their polarisation is left out. The atoms described are any H, any hydroxyl's O, the nearest metal to any H on metal and, where electrons are trapped, the nearby metal or pair of metals whose spheres gain most s electrons in r²SCAN. Beside an H, those must also match the metals that hold the electrons in our DFT code. If that leaves no O or no metal, the most changed one is added, which is that within 4 Å whose 1s level the defect moves most, up or down. In, Ga and Zn count as bonded to O within 2.65, 2.35 and 2.5 Å, and to H within 2.45, 2.2 and 2.25, and H to O within 1.3.", "film's_making": "The film is modelled by 7 cubic, periodic and stoichiometric cells of 156 atoms, with no surface and no hydrogen of their own. A learned potential cooled each from a melt, at 30 K/ps from 1,900 to 700 K, at no pressure. Most compositions were cooled more slowly, but those like this one then tend to crystallise. 1 more of this film's cells was dropped for beginning to crystallise. r²SCAN relaxed the cells to zero pressure, though a cube keeps a shear stress of about 1 GPa, and aged them: it put a vacancy (neutral, and +2) or a proton at each O, or a hydride beside each metal atom, relaxed, undid that and relaxed again, and kept any form that was over 0.04 eV lower with no O–O or metal–metal bond. A wider search can still find lower ones. A sputtered or ALD film isn't made so, and its structure may differ.", "known_errors": "Against PySCF's r²SCAN with all electrons in 11 small molecules, the gradients at In, Ga and Zn were on average 10 to 12% too small with the usual potentials, and 2 to 4% with semicore ones, which free the next s and p shells. With either they were about 4% too small at O, and 3% too large at H. In four cells of amorphous InGaZnO₄, semicore potentials raised In's by 10%, Ga's by 9% and Zn's by 4%. No value here is corrected for that. In five defects' cells with the usual potentials, a cutoff of 600 eV or four k-points moved an element's in r²SCAN by under 1% on average. No larger cell was tried, and no second code has repeated a film.", "lab_check": "Against seven measured couplings of Zn, Ga and O in crystalline oxides and hydroxides, r²SCAN's median miss was 20%, which misses our bar of 15%, LAK's 20% and HSE06's 18%. r²SCAN's were 20 to 26% too small at three Ga, 43% at the one Zn, and up to 17% too large at three O. With semicore potentials, which we tried afterwards, its median miss was 18%. We found none at In or H, or in a film.", "series": "Quadrupole couplings: added H atoms in amorphous Ga–Zn oxide (Ga:Zn = 1:2)", "cell": {"name": "cell 1, site 108", "atoms_with_no_defect": "Ga24 Zn48 O84", "side_Å": 12.56, "film's_density_g/cm³": 5.14}, "charge": "−1", "hydrogen_is": "a hydroxyl", "atoms_within_4_Å_of_the_defect_or_described_below,_by_their_numbers_in_this_cell,_xyz_in_Å": "H 156: 0.00 0.00 0.00; O 143: 0.33 -0.85 -0.33; O 100: -0.80 2.11 -0.44; Zn 52: -1.41 -1.29 -1.39; Ga 19: 0.95 2.26 0.35; Zn 71: 2.04 -0.38 -1.38; Zn 26: 0.31 -2.22 1.11; O 87: 2.09 1.47 -0.86; O 135: 0.63 1.73 2.06; O 111: -2.07 0.84 1.82; O 113: -1.00 0.23 -2.75; O 98: -0.21 -1.22 2.72; Ga 2: -0.59 0.60 2.88; Zn 24: -2.26 1.32 -1.60; O 108: -2.97 -0.36 -0.91; Zn 41: -2.12 2.66 1.03; O 79: -1.50 -3.13 0.85; O 149: 1.51 -0.87 -3.23; O 139: -1.01 -2.94 -2.17; Zn 49: 0.69 1.02 -3.60; O 122: 1.97 -3.18 0.92; Zn 40: -0.30 3.49 -1.81; Ga 13: -2.38 4.51 2.50", "about_this_form": ["Its H is bonded as at charge +1, and metals nearby trap the two further electrons. Except in Ga-rich films with no In, such forms nearly always lie over their site's form at +1 in HSE06, even with the Fermi level at the conduction edge."], "nuclei": [{"nucleus": "²H of atom 156", "is": "a hydroxyl's H", "neighbours_(and_how_many_O_each_metal_has)": "nearest O at 0.970 and 2.29 Å; its O has Zn at 2.00 Å (4 O), Zn at 2.06 Å (4 O), Zn at 2.08 Å (4 O)", "C_Q_MHz": {"r²SCAN": 0.287, "LAK": 0.287, "HSE06": 0.288}, "η": {"r²SCAN": 0.04, "LAK": 0.04, "HSE06": 0.04}}, {"nucleus": "¹⁷O of atom 143", "is": "a hydroxyl's O", "neighbours_(and_how_many_O_each_metal_has)": "Zn at 2.00 Å (4 O), Zn at 2.06 Å (4 O), Zn at 2.08 Å (4 O); H at 0.970 Å", "from_the_defect_Å": 0.97, "in_the_perfect_film": "Ga at 1.92 Å (4 O), Zn at 1.95 Å (4 O), Zn at 2.02 Å (4 O), Zn at 2.08 Å (4 O)", "moved_from_there_Å": 0.28, "in_the_perfect_film_in_r²SCAN": {"C_Q_MHz": -2.12, "η": 0.59}, "C_Q_MHz": {"r²SCAN": -6.28, "LAK": -6.61, "HSE06": -6.31}, "η": {"r²SCAN": 0.33, "LAK": 0.3, "HSE06": 0.33}}, {"nucleus": "⁶⁷Zn of atom 41", "is": "a metal with a share of the trapped electrons", "neighbours": "O at 1.98, 2.04 and 2.05 Å; nearest metal Ga at 2.38 Å", "from_the_defect_Å": 3.55, "in_the_perfect_film": "O at 1.96, 1.98, 2.01 and 2.12 Å; nearest metal Zn at 3.06 Å", "moved_from_there_Å": 0.4, "s_electrons_gained_in_r²SCAN": 0.15, "in_the_perfect_film_in_r²SCAN": {"C_Q_MHz": 5.0, "η": 0.39}, "C_Q_MHz": {"r²SCAN": -22.5, "LAK": -23.3, "HSE06": -24.5}, "η": {"r²SCAN": 0.65, "LAK": 0.63, "HSE06": 0.6}}, {"nucleus": "⁷¹Ga of atom 13", "is": "a metal with a share of the trapped electrons", "neighbours": "O at 1.89, 1.91 and 1.96 Å; nearest metal Zn at 2.38 Å", "from_the_defect_Å": 5.68, "in_the_perfect_film": "O at 1.83, 1.83, 1.87 and 1.89 Å; nearest metal Ga at 2.94 Å", "moved_from_there_Å": 0.87, "s_electrons_gained_in_r²SCAN": 0.1, "in_the_perfect_film_in_r²SCAN": {"C_Q_MHz": 16.3, "η": 0.83}, "C_Q_MHz": {"r²SCAN": -18.8, "LAK": -19.9, "HSE06": -20.4}, "η": {"r²SCAN": 0.42, "LAK": 0.39, "HSE06": 0.4}}], "other_atoms_within_4_Å": {"columns": "the atom (and its neighbours), its distance from the defect in Å, C_Q in MHz in the perfect film in r²SCAN, the same here in r²SCAN, LAK and HSE06, and η here in r²SCAN", "rows": ["O 100 (GaZn3) 2.29 -2.40 2.75 2.61 2.88 0.96", "Zn 52 (4 O) 2.36 17.6 -28.9 -29.2 -30.4 0.60", "Ga 19 (4 O) 2.47 -18.6 -19.3 -19.4 -20.1 0.93", "Zn 71 (4 O) 2.49 22.9 21.7 22.0 21.8 0.53", "Zn 26 (4 O) 2.51 19.5 -15.6 -15.9 -16.2 0.17", "O 87 (GaZn2) 2.70 4.72 5.51 5.13 5.67 0.38", "O 135 (Ga2Zn) 2.76 4.77 5.00 4.59 5.20 0.72", "O 111 (Ga2Zn) 2.88 6.06 5.10 4.73 5.32 0.80", "O 113 (GaZn3) 2.93 2.00 2.19 2.12 2.27 0.66", "O 98 (GaZn3) 2.99 -3.06 -3.34 -3.10 -3.47 0.78", "Ga 2 (4 O) 3.00 -9.7 10.2 10.2 10.6 0.93", "Zn 24 (5 O) 3.07 -13.7 10.5 10.6 10.6 0.77", "O 108 (GaZn2) 3.13 4.23 -4.38 -4.12 -4.56 0.99", "O 79 (Zn4) 3.57 5.05 4.82 4.46 5.02 0.30", "O 149 (Zn4) 3.67 2.08 -2.49 -2.38 2.55 0.98", "O 139 (Zn4) 3.80 2.30 1.81 1.62 1.92 0.78", "Zn 49 (5 O) 3.81 13.9 13.3 13.6 13.3 0.65", "O 122 (Zn4) 3.86 -2.19 -1.75 -1.58 -1.86 0.69", "Zn 40 (4 O) 3.94 -15.0 -24.9 -25.1 -25.8 0.96"]}, "run_times": ["r²SCAN ground state, with core levels and field gradients, in VASP, 2 runs (156 to 157 atoms): 359 to 458 s each on 16 vCPUs (AMD EPYC).", "LAK ground state, with core levels and field gradients, in VASP (157 atoms): 464 s on 16 vCPUs (Intel Xeon).", "HSE06 ground state, with core levels and field gradients, in VASP (157 atoms): 2,160 s on 16 vCPUs (AMD EPYC)."]}